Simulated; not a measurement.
{"formula": "Au4Br3Cl", "space_group": "Cmm2", "property": "electric field gradients and quadrupole couplings", "method": {"name": "r²SCAN+rVV10", "program": "dft", "known_error": "These runs use's own PAW data, which differ from the ground state's."}, "notes": ["The gradients are for atoms at rest. Vzz is the tensor's principal value of largest size. A coupling is the size of eQVzz/h, for the isotope's tabulated quadrupole moment Q (Stone, IAEA, INDC(NDS)-0833, 2021). A site's number counts its element's sites in the structure's order.", "Spin–orbit coupling is left out, which can move the gradients at and beside Au. In our tests it moved some heavy elements' by next to nothing, and Bi's in Bi₂Se₃ by over half.", "The remaining notes are on the crystal's structure and ground state.", "In our tests on compounds of Rh, Ir, Pd, Pt or Au with oxygen or a halogen, the gap in r²SCAN+rVV10 was typically 30 to 50% narrower than HSE06's, which may itself be too wide."], "structure": {"cell": {"a": 5.888, "b": 5.912, "c": 12.176}, "sites": [["Au", "4d", 0.2505, 0, 0], ["Au", "4e", 0, 0.2503, 0.4865], ["Br", "2a", 0, 0, 0.163], ["Br", "2a", 0, 0, 0.6481], ["Br", "2b", 0, 0.5, 0.8361], ["Cl", "2b", 0, 0.5, 0.3357]], "relaxed_in": "r²SCAN+rVV10", "starting_structure": "a calculated one from the Open Quantum Materials Database"}, "values": {"sites": {"Au1": {"Vzz_1e21_V_per_m2": -24.2, "asymmetry": 0.41, "Vzz_axis": "towards a neighbouring Br", "isotope": "197Au", "quadrupole_coupling_size_MHz": 320, "highest_NQR_line_MHz": 164}, "Au2": {"Vzz_1e21_V_per_m2": -24.9, "asymmetry": 0.46, "Vzz_axis": "along its bonds to Br and Cl", "isotope": "197Au", "quadrupole_coupling_size_MHz": 329, "highest_NQR_line_MHz": 170}, "Br1": {"Vzz_1e21_V_per_m2": -40.3, "asymmetry": 0.66, "isotope": "79Br", "quadrupole_coupling_size_MHz": 300, "highest_NQR_line_MHz": 161}, "Br2": {"Vzz_1e21_V_per_m2": -40.6, "asymmetry": 0.65, "isotope": "79Br", "quadrupole_coupling_size_MHz": 303, "highest_NQR_line_MHz": 162}, "Br3": {"Vzz_1e21_V_per_m2": -39.1, "asymmetry": 0.69, "isotope": "79Br", "quadrupole_coupling_size_MHz": 292, "highest_NQR_line_MHz": 157}, "Cl": {"Vzz_1e21_V_per_m2": -18.6, "asymmetry": 0.45, "isotope": "35Cl", "quadrupole_coupling_size_MHz": 36.7, "highest_NQR_line_MHz": 18.9}}}, "ground_state": {"method": "r²SCAN+rVV10", "program": "dft", "energy_above_hull_meV_per_atom": 12, "magnetic_order": "none"}, "notes_on_the_results": {"notes": ["By Löwdin's projections in the DFT code, Au1's d orbitals hold 9.75 electrons, and dxy + dx²−y² − (dxz + dyz)/2 − dz² is +0.17, with z along the axis of Vzz; Au2's d orbitals hold 9.73 electrons, and dxy + dx²−y² − (dxz + dyz)/2 − dz² is +0.19, with z along the axis of Vzz. These counts move charge from anions to cations, so they compare only between sites with like neighbours, and to about 0.03 electron. A positive imbalance makes Vzz more positive, but uneven p orbitals, which aren't counted, often outweigh it.", "The gradient at Au1 and Au2 is less sure than the known error says. Those of linear gold(I) were 11 to 38% too small, and those of square-planar gold(III) up to 1.9 mm/s off, most of all where the measured one is near zero."]}, "run_times": {"this_property": ["r²SCAN+rVV10 single point with electric field gradients (8 atoms, 196 k-points): 39 s on 4 vCPUs (Intel Xeon).", "r²SCAN+rVV10 single point (8 atoms, 196 k-points): 20 s on 4 vCPUs (AMD EPYC).", "Together these used 3.9 vCPU-minutes."]}}